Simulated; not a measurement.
{"formula": "LaAgSn2Se4", "space_group": "P2/m", "property": "relaxed structure and formation energy", "method": {"name": "r²SCAN+rVV10", "program": "dft"}, "notes": ["A learned potential took the relaxation's first steps, and DFT finished it. No distortion of lower symmetry was looked for, except any that an order of spins or orbitals brings, so the crystal may be unstable against one.", "The values with spin–orbit coupling rest on a further run, with no atom moved. All the others leave it out.", "The hull is built from a list of measured and predicted phases of these elements, in the same method. Most of those were relaxed by a learned potential and then loosely by DFT, which in a few left the potential's cell as it was.", "In our tests the cohesive energies of 22 transition metals missed by 0.4 eV per atom on average, and a compound carries its elements' errors in proportion.", "A label such as Sn1 counts that element's sites, in the structure's order.", "Our list of phases has no other structure of this formula, so none was compared.", "r²SCAN+rVV10 puts Cu's and Ag's filled d levels too high, so such a compound's gap is typically 0.6 to 1.1 eV too narrow, and can close."], "structure": {"cell": {"a": 7.057, "b": 4.257, "c": 7.547, "beta": 109.54}, "sites": [["Ag", "1a", 0, 0, 0], ["La", "1e", 0.5, 0.5, 0], ["Sn", "1f", 0, 0.5, 0.5], ["Sn", "1g", 0.5, 0, 0.5], ["Se", "2m", 0.2489, 0, 0.7517], ["Se", "2n", 0.2433, 0.5, 0.243]], "relaxed_in": "r²SCAN+rVV10", "before_relaxation": {"source": "a calculated one from the Alexandria database", "space_group": "P2/m", "cell": {"a": 7.137, "b": 4.296, "c": 7.606, "beta": 109.56}, "sites": [["Ag", "1a", 0, 0, 0], ["La", "1e", 0.5, 0.5, 0], ["Sn", "1f", 0, 0.5, 0.5], ["Sn", "1g", 0.5, 0, 0.5], ["Se", "2m", 0.2511, 0, 0.7528], ["Se", "2n", 0.2442, 0.5, 0.2423]]}}, "values": {"formation_energy_eV_per_atom": -0.898, "energy_above_hull_meV_per_atom": 121, "cohesive_energy_eV_per_atom": 4.04, "band_gap_eV": 0.8, "gap_is_direct": false, "least_direct_gap_eV": 1.03, "density_g_per_cm3": 6.22, "volume_Å3_per_atom": 26.71, "magnetic_order": "none", "formation_energy_with_spin_orbit_eV_per_atom": -0.891, "band_gap_with_spin_orbit_eV": 0.77, "least_direct_gap_with_spin_orbit_eV": 0.99, "dimensions_of_bonding": 3, "is_polar": false, "nearest_neighbours_Å": {"Ag–Se": 2.96, "La–Se": 2.98, "Sn–Se": 2.99}, "neighbours": {"Ag": "6 Se (4 at 2.96 and 2 at 2.97 Å) [AgSe₆ octahedron]", "La": "6 Se (2 at 2.98 and 4 at 2.99 Å) [LaSe₆ octahedron]", "Sn1": "6 Se (2 at 2.99 and 4 at 3.00 Å) [SnSe₆ octahedron, angles 86 to 94°]", "Sn2": "6 Se (2 at 3.00 and 4 at 3.04 Å) [SnSe₆ octahedron]", "Se1": "1 Ag at 2.97 Å, 2 La at 2.99 Å and 3 Sn at 3.00 Å", "Se2": "2 Ag at 2.96 Å, 1 La at 2.98 Å and 3 Sn (1 at 2.99 and 2 at 3.04 Å)"}, "lowest_mixture_of_other_formulas": [{"formula": "La3AgSnSe7", "space_group": "P6_3", "share_of_atoms": 0.5, "formation_energy_eV_per_atom": -1.641, "structure_is_from": "the Materials Project"}, {"formula": "SnSe", "space_group": "Pnma", "share_of_atoms": 0.417, "formation_energy_eV_per_atom": -0.478, "structure_is_from": "the Materials Project"}, {"formula": "Ag", "share_of_atoms": 0.083}], "energy_above_that_mixture_meV_per_atom": 121}, "notes_on_the_results": {"notes": ["Through its 6 Se, Ag shares edges with 2 Ag, 4 La and 6 Sn, and corners with 6 Sn. Through its 6 Se, La shares edges with 4 Ag, 2 La and 6 Sn, and corners with 6 Sn. Through its 6 Se, Sn1 shares edges with 4 Ag, 2 La and 6 Sn, and corners with 6 La. Through its 6 Se, Sn2 shares edges with 2 Ag, 4 La and 6 Sn, and corners with 6 Ag.", "The formation energy is relative to fcc Ag, double hcp La, grey Sn and trigonal Se.", "No moments survive from a start with parallel spins.", "The band gap is indirect, from the zone-boundary point k = (0, 0.5, 0) to the zone-boundary point k = (0, 0, 0.5). The least direct gap lies at the zone-boundary point k = (0, 0, 0.5). Here k is in the reciprocal axes of the conventional cell."], "on_the_method": {"known_error": "On compounds with a large volume per atom in our tests, it missed measured formation enthalpies by 0.06 eV per atom and volumes by 1.7% on average. Its competing phases and elements may have used any of our builds. Put on one zero, their energies agreed within 0.13 meV per atom in nine of ten, but about one magnetic run in fifty ended in another state."}}, "run_times": {"relaxation_and_ground_state": ["The learned potential PET-MAD, first guess at the structure, which DFT may not use (8 atoms): 9 s on 4 vCPUs (AMD EPYC).", "r²SCAN+rVV10 single point, 3 runs (8 atoms): from 10 s (54 k-points) to 22 s (200 k-points) on 4 vCPUs (AMD EPYC), summing to 54 s.", "r²SCAN+rVV10 single point (8 atoms, 256 k-points): 9 s on 16 vCPUs (AMD EPYC).", "r²SCAN+rVV10 relaxation (8 atoms, 96 k-points, 5 steps): 10 s on 16 vCPUs (AMD EPYC).", "r²SCAN+rVV10 single point with band energies (8 atoms, 96 k-points, bands at 185 k-points): 13 s on 16 vCPUs (AMD EPYC).", "r²SCAN+rVV10 single point with band energies (8 atoms, 96 k-points, bands at 35 k-points): 17 s on 4 vCPUs (AMD EPYC).", "r²SCAN+rVV10+SOC single point with band energies (8 atoms, 54 k-points, bands at 12 k-points): 11 s on 16 vCPUs (AMD EPYC).", "Together these used 17 vCPU-minutes."]}}